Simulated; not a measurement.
{"formula": "Ca3Pd7Zn2", "space_group": "R-3m", "property": "phonon-limited electrical resistivity", "method": {"name": "Harmonic phonons and their coupling to the electrons by linear response in r²SCAN, without spin–orbit coupling, and then the Boltzmann equation, whose result our own script scales to the converged plasma energy", "program": "dft", "known_error": "In our tests it gave 0.35 to 1.6 times the measured resistivities of 37 compounds, and typically 0.85 times."}, "notes": ["The mesh of phonons stands for a supercell 15 Å wide. The electrons' smearing of 0.4 eV, with which the phonons were calculated, can hide a weak charge-density wave. For the sums over the Fermi surface, the phonons and their coupling were interpolated onto a much denser mesh.", "The resistivity that is given without an axis is the inverse of the conductivity's mean over directions, the mean free path is a mean too, and the plasma energy a root mean square.", "The wire is a square one along the best of three directions at right angles, whose walls scatter every electron diffusely. Wires in other directions may differ: in our two tests on cubic metals, they gave up to 7% more in NiAl, and about twice as much in ReO₃.", "In our tests on 20 superconductors, λ in r²SCAN was typically 1.5 times the value inferred from experiment."], "caution": "Some of these results are doubtful; see the notes after them.", "structure": {"cell": {"a": 5.491, "c": 25.113}, "sites": [["Ca", "3a", 0, 0, 0], ["Ca", "6c", 0, 0, 0.1403], ["Pd", "3b", 0, 0, 0.5], ["Pd", "18h", 0.1658, 0.8342, 0.254], ["Zn", "6c", 0, 0, 0.3335]], "relaxed_in": "r²SCAN", "starting_structure": "a guess, made by putting other elements into another crystal's structure, and relaxing or resizing it with learned potentials"}, "values": {"resistivity_300K_microohm_cm": 17, "resistivity_by_axis_300K_microohm_cm": {"a": 17, "c": 18}, "resistivity_rise_300K_percent_per_K": 0.35, "resistivity_77K_microohm_cm": 3.2, "resistivity_of_8nm_wire_along_best_of_three_axes_300K_microohm_cm": 39, "current_weighted_mean_free_path_300K_nm": 13, "drude_lifetime_300K_fs": 24, "electronic_thermal_conductivity_by_wiedemann_franz_300K_W_per_m_K": 42, "plasma_energy_eV": 3.4, "plasma_energy_by_axis_eV": {"a": 3.5, "c": 3.4}, "root_mean_square_fermi_speed_1e6_m_per_s": 0.5, "states_of_both_spins_at_fermi_level_per_eV_per_atom": 0.33, "electron_phonon_coupling_lambda": 0.17, "transport_electron_phonon_coupling": 0.17, "phonon_energy_below_which_half_of_the_transport_coupling_lies_meV": 12, "phonon_energy_below_which_half_of_the_resistivity_at_77K_lies_meV": 10}, "ground_state": {"method": "r²SCAN", "program": "dft", "energy_above_hull_meV_per_atom": 0, "magnetic_order": "none"}, "notes_on_the_results": {"notes": ["The density of states is averaged over much less than 0.1 eV, and a mean over that range differs from it.", "In μΩ cm, the resistivity is 1207 times the transport coupling, λ_tr, over the square of the plasma energy in eV, times 0.97 for how fully 300 K excites the phonons, and times 1.02 for the rest: the current favours the states that scatter least, and the bands change within kT of the Fermi level. The rise with temperature and the value at 77 K are by Ziman's formula, which at 77 K lay 10 to 80% above the full Boltzmann equation in our tests.", "The mean free path isn't scaled to the converged plasma energy, and its convergence with the mesh for the Fermi surface wasn't checked. With an eighth of the points on the mesh for the Fermi surface, the resistivity comes out within 1%, and the wire's differs by under 1%. The full mesh's density of states is within 3% of the converged one. The phonons' own mesh wasn't refined. At q = (0, 0, 1.5) and q = (0.5, 0, 0.5) in the reciprocal axes of the cell that is given, where a distortion would double the primitive cell, the phonons are merely interpolated, so an instability there could be missed."]}, "run_times": {"this_property": ["r²SCAN single point, 2 runs (12 atoms): 9 s (49 k-points) and 36 s (500 k-points) on 4 vCPUs (Intel Xeon).", "r²SCAN relaxation (12 atoms, 196 k-points, 4 steps): 8 s on 16 vCPUs (Intel Xeon).", "r²SCAN DFPT electron–phonon coupling with its ground state, Boltzmann resistivity and Eliashberg equations (12 atoms, 128 k-points, 16-point q-mesh, 3,456-point fine k- and q-mesh): 28 min on 60 vCPUs (Intel Xeon).", "Together these used 28 vCPU-hours."]}}